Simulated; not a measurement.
{"material": "amorphous In₆₅Ga₃₅ oxide", "nominal_atomic_percent": {"Ga": 14.0, "In": 26.0, "O": 60.0}, "how_its_cells_were_made": "The learned potential PET-MAD-S 1.6 cooled 6 melts of about 100 atoms (starting temperature 3000 to 3500 K) at 71 to 200 K/ps, with its pressure corrected to DFT's, to 45% of their starting temperature, and then to 300 K in a few ps. VASP, in r²SCAN+rVV10 without spin, then relaxed each glass's atoms and volume at 0 K. Springs kept the hot anions from pairing. So fast a quench leaves more disorder than a real glass has, and the composition may really crystallise or unmix.", "cell": "Number 2 of 6. One cell's values scatter about the glass's.", "atoms_in_the_cell": {"Ga": 14, "In": 26, "O": 60}, "structure": {"method": "A learned potential's quench, last relaxed in r²SCAN+rVV10 by our DFT code.", "cubic_cell_side_angstrom": 10.934, "positions_angstrom": {"Ga": [[7.52, 4.58, 6.55], [0.31, 1.72, 8.77], [6.8, 2.0, 4.99], [1.06, 7.13, 6.33], [0.71, 7.94, 3.18], [4.52, 10.92, 3.87], [5.45, 10.65, 9.41], [4.67, 4.4, 5.87], [10.04, 9.86, 7.69], [2.05, 10.32, 2.39], [5.97, 2.83, 10.34], [4.25, 5.87, 2.75], [3.77, 5.62, 10.38], [9.05, 2.93, 10.75]], "In": [[6.69, 5.81, 0.63], [4.47, 2.92, 2.33], [8.26, 8.77, 2.7], [2.7, 0.51, 10.69], [4.01, 1.48, 7.58], [9.72, 6.13, 0.99], [7.77, 4.57, 3.2], [5.62, 7.36, 4.99], [6.1, 6.61, 8.55], [6.56, 9.87, 6.17], [0.32, 8.56, 10.8], [4.95, 8.64, 1.26], [9.01, 6.88, 5.17], [1.59, 3.44, 0.53], [7.95, 8.8, 10.34], [1.85, 4.16, 7.92], [10.21, 10.44, 4.86], [10.43, 1.53, 2.39], [3.23, 8.68, 8.85], [2.0, 2.13, 4.83], [7.95, 1.23, 7.95], [7.4, 0.86, 2.11], [10.16, 3.5, 5.68], [2.5, 9.8, 5.87], [1.02, 4.97, 3.46], [9.9, 6.56, 8.46]], "O": [[1.43, 6.91, 4.55], [10.93, 6.52, 10.28], [8.63, 10.47, 6.5], [4.35, 10.25, 7.96], [7.21, 5.64, 5.0], [5.18, 7.48, 2.97], [4.04, 6.78, 8.96], [5.1, 1.55, 9.35], [9.16, 10.8, 3.09], [7.99, 6.55, 2.22], [2.38, 4.57, 9.92], [2.14, 1.55, 8.94], [5.76, 4.73, 2.27], [6.15, 7.95, 6.97], [6.29, 0.48, 3.93], [1.33, 4.0, 5.24], [3.01, 0.82, 5.96], [1.68, 9.71, 9.78], [4.27, 9.9, 10.59], [1.42, 8.75, 1.66], [7.44, 8.47, 4.66], [0.48, 10.33, 6.58], [6.92, 9.78, 1.38], [9.74, 4.99, 4.2], [3.32, 2.33, 0.6], [8.0, 6.53, 9.45], [6.22, 1.02, 6.65], [2.98, 4.48, 2.57], [0.3, 3.45, 2.11], [6.04, 2.13, 1.12], [7.19, 10.35, 9.1], [9.14, 5.27, 6.93], [9.99, 8.34, 3.92], [9.0, 1.47, 0.89], [3.52, 3.44, 6.95], [8.46, 4.43, 0.77], [1.38, 9.89, 4.05], [4.58, 9.55, 5.13], [9.77, 8.77, 9.12], [7.95, 2.53, 3.53], [10.82, 2.93, 10.17], [3.41, 1.47, 3.45], [10.23, 7.8, 6.65], [7.67, 2.7, 9.49], [0.29, 2.88, 7.36], [5.46, 4.65, 10.26], [3.87, 10.12, 2.33], [10.88, 1.63, 4.5], [0.86, 5.88, 7.61], [9.4, 8.4, 0.88], [2.44, 8.14, 7.0], [8.13, 2.81, 6.28], [5.89, 4.86, 7.29], [0.42, 6.39, 2.15], [6.16, 7.69, 10.69], [9.84, 0.6, 8.67], [3.9, 6.61, 0.96], [1.18, 0.62, 1.35], [5.41, 3.17, 4.71], [4.22, 5.81, 4.82]]}}, "density": {"method": "The volume that VASP's r²SCAN+rVV10 gave after the learned potential's quench.", "known_error": "It was 4% from the measured density (root mean square) in 45 oxide glasses and dense films.", "g_per_cm3": 6.25}, "thermal_conductivity": {"method": "Calculated by the harmonic theory of Allen and Feldman, in r²SCAN+rVV10 without spin, by our plane-wave PAW DFT code. That relaxed the cell's atoms again at its volume, to 0.003 eV/Å, and found its force constants by perturbation theory, at 500 eV and Γ. They were interpolated to 4×4×4 wavevectors, with the long-ranged forces of the Born charges. A mode's diffusivity sums its couplings to the others by the heat flux, and we gave that sum's delta function a Gaussian's standard deviation of 0.99 meV, which is four spacings of the lower half of the modes. The modes have Bose–Einstein statistics, and the structure is frozen at every temperature. Anharmonicity, the long free paths of sound waves, any electrons' heat and a film's interfaces are left out.", "known_error": "It usually reads low, and it failed its check on films. For about 55 bulk oxide glasses at room temperature, it gave a median 0.8 of the measured value, and 0.65 to 1.1 for eight in ten. About a quarter of those were measured as diffusivities, which we multiplied by our own heat capacities. For 19 oxide and nitride films the median was 0.8 too, but that range was 0.5 to 1.6, and it predicted the changes between one laboratory's films no better than assuming none. In–Zn and In–Ga–Zn oxides read 0.45 to 0.75, and no oxide of Hf or Zr could be checked. Other temperatures are nearly unchecked, and the cold values can be much lower still, as Si₃N₄'s was at 100 K.", "at_300_k_w_per_m_k": 0.733, "along_x_y_and_z_at_300_k_w_per_m_k": [0.687, 0.748, 0.765], "by_temperature_w_per_m_k": {"100 K": 0.435, "150 K": 0.557, "200 K": 0.639, "250 K": 0.695, "300 K": 0.733, "400 K": 0.78, "500 K": 0.806, "600 K": 0.821}}, "dielectric_response": {"method": "Perturbation theory in r²SCAN+rVV10 by our DFT code, on a shifted 2×2×2 mesh, with the ions' part from the harmonic modes at Γ. One soft mode can dominate that part in a cell.", "known_error": "These weren't themselves checked against measurements. In 356 oxide cells both constants were a median 2% above those of a method in VASP, whose static constant erred by about 25% against measured oxides. That one was 1.6 to 1.8 times too high for five of nine films with much La or Zr, and only 0.4 to 0.6 of the four highest measured constants, those of Nb₂O₅, SrTa₂O₆, LaLuO₃ and a bismuth borate.", "electronic_dielectric_constant": 4.16, "static_dielectric_constant": 19.3, "mean_born_charges_e": {"Ga": 2.86, "In": 3.25, "O": -2.08}}, "notes_on_the_results": {"remarks": ["1 of the 6 melts showed Bragg peaks at first, and ended amorphous only when cooled again, faster."]}, "run_times": ["r²SCAN+rVV10 relaxation, perturbation theory with a field and Allen–Feldman sums in our DFT code (100 atoms): 690 s on 16 vCPUs (AMD EPYC)."]}